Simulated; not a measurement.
{"formula": "Ge4SiS6", "space_group": "Cc", "property": "Raman spectrum", "method": {"name": "harmonic modes at Γ, from force constants by displacements in r²SCAN+rVV10, and Born charges and Raman tensors by perturbation theory in r²SCAN, with Placzek's formula for a powder's areas at 532 nm and 300 K, off resonance", "program": "The DFT code, with our own scripts for the modes, their symmetries and their areas", "known_error": "In our tests on 40 insulators, half of 110 measured Raman lines were met within 1.4%, and nine in ten within 7%; the line of largest area was the one that is measured strongest in 8 of 10 crystals (whose spectra we took from memory), and no efficiency was set against a measured one."}, "notes": ["Strongest means of largest area. Widths aren't calculated, and a narrow line may stand taller.", "Only a few kinds of bond are examined in naming a mode's motion, so it may also stretch others.", "Polar modes are given at their transverse frequencies, with only the Raman area that is scattered within about 15 cm⁻¹ of those. Their longitudinal and oblique waves scatter at other frequencies, and are left out of the lines, the total and the shares.", "Stability away from Γ wasn't calculated.", "The remaining notes are on the crystal's structure and ground state.", "The gap in r²SCAN+rVV10 is typically 20 to 30% too narrow, by our tests."], "caution": "Some of these results are doubtful; see the notes after them.", "values": {"lines_allowed_by_symmetry": 63, "strongest_line_cm-1": 222, "strongest_line_percent_of_area": 9, "strongest_line_efficiency_1e-9_per_cm_per_sr": 2000, "total_efficiency_1e-9_per_cm_per_sr": 22000, "lines": [{"frequency_cm-1": 28, "symmetry": "A′", "area_percent_of_strongest": null, "kinetic_energy_and_motion": "Ge 69%, S 28%"}, {"frequency_cm-1": 32, "symmetry": "A″", "area_percent_of_strongest": null, "kinetic_energy_and_motion": "Ge 66%, S 34%"}, {"frequency_cm-1": 50, "symmetry": "A″", "area_percent_of_strongest": null, "kinetic_energy_and_motion": "Ge 65%, S 31%"}, {"frequency_cm-1": 56, "symmetry": "A′", "area_percent_of_strongest": 93, "kinetic_energy_and_motion": "Ge 68%, S 27%"}, {"frequency_cm-1": 65, "symmetry": "A″", "area_percent_of_strongest": 4, "kinetic_energy_and_motion": "Ge 71%, S 27%"}, {"frequency_cm-1": 66, "symmetry": "A″", "area_percent_of_strongest": 7, "kinetic_energy_and_motion": "Ge 63%, S 33%"}, {"frequency_cm-1": 69, "symmetry": "A′", "area_percent_of_strongest": 30, "kinetic_energy_and_motion": "Ge 71%, S 27%"}, {"frequency_cm-1": 70, "symmetry": "A″", "area_percent_of_strongest": 34, "kinetic_energy_and_motion": "Ge 70%, S 25%"}, {"frequency_cm-1": 77, "symmetry": "A′", "area_percent_of_strongest": 17, "kinetic_energy_and_motion": "Ge 79%, S 20%"}, {"frequency_cm-1": 80, "symmetry": "A′", "area_percent_of_strongest": 42, "kinetic_energy_and_motion": "Ge 56%, S 41%"}, {"frequency_cm-1": 81, "symmetry": "A″", "area_percent_of_strongest": 18, "kinetic_energy_and_motion": "Ge 71%, S 27%"}, {"frequency_cm-1": 82, "symmetry": "A′", "area_percent_of_strongest": 6, "kinetic_energy_and_motion": "Ge 54%, S 45%"}, {"frequency_cm-1": 89, "symmetry": "A″", "area_percent_of_strongest": 3, "kinetic_energy_and_motion": "S 62%, Ge 37%"}, {"frequency_cm-1": 92, "symmetry": "A″", "area_percent_of_strongest": 2, "kinetic_energy_and_motion": "Ge 63%, S 32%"}, {"frequency_cm-1": 97, "symmetry": "A′", "area_percent_of_strongest": 55, "kinetic_energy_and_motion": "S 53%, Ge 43%"}, {"frequency_cm-1": 107, "symmetry": "A′", "area_percent_of_strongest": 18, "kinetic_energy_and_motion": "S 49%, Ge 48%"}, {"frequency_cm-1": 109, "symmetry": "A″", "area_percent_of_strongest": 5, "kinetic_energy_and_motion": "Ge 68%, S 30%"}, {"frequency_cm-1": 114, "symmetry": "A″", "area_percent_of_strongest": 4, "kinetic_energy_and_motion": "S 79%, Ge 17%"}, {"frequency_cm-1": 119, "symmetry": "A″", "area_percent_of_strongest": 21, "kinetic_energy_and_motion": "Ge 67%, S 30%"}, {"frequency_cm-1": 119, "symmetry": "A′", "area_percent_of_strongest": 51, "kinetic_energy_and_motion": "Ge 71%, S 27%"}, {"frequency_cm-1": 126, "symmetry": "A′", "area_percent_of_strongest": 80, "kinetic_energy_and_motion": "Ge 66%, S 34%"}, {"frequency_cm-1": 128, "symmetry": "A″", "area_percent_of_strongest": 24, "kinetic_energy_and_motion": "Ge 61%, S 34%"}, {"frequency_cm-1": 134, "symmetry": "A′", "area_percent_of_strongest": 23, "kinetic_energy_and_motion": "S 55%, Ge 38%"}, {"frequency_cm-1": 140, "symmetry": "A′", "area_percent_of_strongest": 15, "kinetic_energy_and_motion": "S 64%, Ge 29%"}, {"frequency_cm-1": 147, "symmetry": "A″", "area_percent_of_strongest": 7, "kinetic_energy_and_motion": "S 55%, Ge 43%"}, {"frequency_cm-1": 152, "symmetry": "A′", "area_percent_of_strongest": 53, "kinetic_energy_and_motion": "Ge 55%, S 41%"}, {"frequency_cm-1": 159, "symmetry": "A″", "area_percent_of_strongest": 19, "kinetic_energy_and_motion": "S 53%, Ge 43%"}, {"frequency_cm-1": 159, "symmetry": "A′", "area_percent_of_strongest": 55, "kinetic_energy_and_motion": "S 56%, Ge 34%"}, {"frequency_cm-1": 167, "symmetry": "A″", "area_percent_of_strongest": 9, "kinetic_energy_and_motion": "S 54%, Ge 34%"}, {"frequency_cm-1": 168, "symmetry": "A′", "area_percent_of_strongest": 36, "kinetic_energy_and_motion": "Ge 47%, S 40%"}, {"frequency_cm-1": 175, "symmetry": "A″", "area_percent_of_strongest": 6, "kinetic_energy_and_motion": "S 48%, Ge 32%, Si 20%"}, {"frequency_cm-1": 196, "symmetry": "A″", "area_percent_of_strongest": 5, "kinetic_energy_and_motion": "S 57%, Ge 40%"}, {"frequency_cm-1": 197, "symmetry": "A′", "area_percent_of_strongest": 26, "kinetic_energy_and_motion": "S 60%, Ge 37%"}, {"frequency_cm-1": 210, "symmetry": "A′", "area_percent_of_strongest": 3, "kinetic_energy_and_motion": "S 71%, Ge 21%"}, {"frequency_cm-1": 213, "symmetry": "A″", "area_percent_of_strongest": 2, "kinetic_energy_and_motion": "S 72%, Ge 21%"}, {"frequency_cm-1": 222, "symmetry": "A′", "area_percent_of_strongest": 100, "kinetic_energy_and_motion": "S 67%, Ge 32%"}, {"frequency_cm-1": 224, "symmetry": "A″", "area_percent_of_strongest": 4, "kinetic_energy_and_motion": "S 62%, Ge 37%"}, {"frequency_cm-1": 229, "symmetry": "A″", "area_percent_of_strongest": "<1", "kinetic_energy_and_motion": "S 77%, Ge 18%"}, {"frequency_cm-1": 234, "symmetry": "A′", "area_percent_of_strongest": 18, "kinetic_energy_and_motion": "S 72%, Ge 24%"}, {"frequency_cm-1": 236, "symmetry": "A′", "area_percent_of_strongest": 6, "kinetic_energy_and_motion": "S 78%, Ge 21%"}, {"frequency_cm-1": 242, "symmetry": "A″", "area_percent_of_strongest": 4, "kinetic_energy_and_motion": "S 81%, Ge 16%"}, {"frequency_cm-1": 249, "symmetry": "A′", "area_percent_of_strongest": 6, "kinetic_energy_and_motion": "S 88%"}, {"frequency_cm-1": 254, "symmetry": "A″", "area_percent_of_strongest": 2, "kinetic_energy_and_motion": "S 80%, Ge 20%"}, {"frequency_cm-1": 260, "symmetry": "A′", "area_percent_of_strongest": 11, "kinetic_energy_and_motion": "S 79%, Ge 17%"}, {"frequency_cm-1": 261, "symmetry": "A″", "area_percent_of_strongest": 8, "kinetic_energy_and_motion": "S 78%, Ge 15%"}, {"frequency_cm-1": 273, "symmetry": "A′", "area_percent_of_strongest": 67, "kinetic_energy_and_motion": "S 69%, Ge 29%"}, {"frequency_cm-1": 274, "symmetry": "A″", "area_percent_of_strongest": 15, "kinetic_energy_and_motion": "S 65%, Ge 34%"}, {"frequency_cm-1": 286, "symmetry": "A″", "area_percent_of_strongest": 2, "kinetic_energy_and_motion": "S 81%, Ge 17%"}, {"frequency_cm-1": 290, "symmetry": "A′", "area_percent_of_strongest": 7, "kinetic_energy_and_motion": "S 79%, Ge 17%"}, {"frequency_cm-1": 298, "symmetry": "A′", "area_percent_of_strongest": 8, "kinetic_energy_and_motion": "S 83%, Ge 16%"}, {"frequency_cm-1": 299, "symmetry": "A″", "area_percent_of_strongest": 4, "kinetic_energy_and_motion": "S 79%, Ge 19%"}, {"frequency_cm-1": 321, "symmetry": "A′", "area_percent_of_strongest": 1, "kinetic_energy_and_motion": "S 82%, Ge 18%"}, {"frequency_cm-1": 322, "symmetry": "A″", "area_percent_of_strongest": "<1", "kinetic_energy_and_motion": "S 83%, Ge 16%"}, {"frequency_cm-1": 356, "symmetry": "A′", "area_percent_of_strongest": 4, "kinetic_energy_and_motion": "S 82%, Ge 18%"}, {"frequency_cm-1": 369, "symmetry": "A″", "area_percent_of_strongest": 4, "kinetic_energy_and_motion": "S 82%, Ge 17%"}, {"frequency_cm-1": 387, "symmetry": "A″", "area_percent_of_strongest": 3, "kinetic_energy_and_motion": "S 97%"}, {"frequency_cm-1": 390, "symmetry": "A′", "area_percent_of_strongest": 25, "kinetic_energy_and_motion": "S 98%"}, {"frequency_cm-1": 479, "symmetry": "A′", "area_percent_of_strongest": 5, "kinetic_energy_and_motion": "Si 59%, S 40%; stretches Si–S"}, {"frequency_cm-1": 482, "symmetry": "A″", "area_percent_of_strongest": "<1", "kinetic_energy_and_motion": "Si 59%, S 40%; stretches Si–S"}, {"frequency_cm-1": 506, "symmetry": "A′", "area_percent_of_strongest": 3, "kinetic_energy_and_motion": "Si 63%, S 37%; stretches Si–S"}, {"frequency_cm-1": 509, "symmetry": "A″", "area_percent_of_strongest": "<1", "kinetic_energy_and_motion": "Si 63%, S 36%; stretches Si–S"}, {"frequency_cm-1": 544, "symmetry": "A′", "area_percent_of_strongest": 3, "kinetic_energy_and_motion": "Si 65%, S 34%; stretches Si–S"}, {"frequency_cm-1": 555, "symmetry": "A″", "area_percent_of_strongest": "<1", "kinetic_energy_and_motion": "Si 64%, S 36%; stretches Si–S"}], "optical_modes_by_where_symmetry_allows_them": {"Raman and infrared": "31A′ + 32A″"}, "mean_electronic_permittivity": 7.43}, "structure": {"cell": {"a": 13.762, "b": 6.585, "c": 12.298, "beta": 110.94}, "sites": [["Ge", "4a", 0, 0.0534, 0], ["Ge", "4a", 0.0424, 0.3742, 0.2851], ["Ge", "4a", 0.2261, 0.2797, 0.7194], ["Ge", "4a", 0.3701, 0.0943, 0.0613], ["Si", "4a", 0.3175, 0.2331, 0.2897], ["S", "4a", 0.0644, 0.2469, 0.4642], ["S", "4a", 0.2306, 0.2474, 0.11], ["S", "4a", 0.2505, 0.0004, 0.8622], ["S", "4a", 0.3068, 0.4968, 0.3863], ["S", "4a", 0.3717, 0.2288, 0.6609], ["S", "4a", 0.4812, 0.2301, 0.3225]], "relaxed_in": "r²SCAN+rVV10", "starting_structure": "a calculated one from the Alexandria database"}, "ground_state": {"method": "r²SCAN+rVV10", "program": "dft", "energy_above_hull_meV_per_atom": 123, "magnetic_order": "none"}, "notes_on_the_results": {"notes": ["Its lines under 50 cm⁻¹ aren't counted among the strongest, in the shares or in the efficiencies. They lie close to the laser's own line, and their areas go nearly as the inverse square of an unsure frequency. As calculated, and in percent of the strongest line above 50 cm⁻¹, those areas are 31 at 28, 17 at 32 and 2 at 50 cm⁻¹.", "The line at 56 cm⁻¹ is 93% as strong as the strongest, so a small error could make them change places.", "In the vibration at 222 cm⁻¹, with the largest move of an atom taken as 0.1 Å, the first-order changes of length include −0.04 to +0.08 Å for Ge–S (2.27 to 2.59 Å long, and changing most at 2.40).", "For the three strongest lines above 50 cm⁻¹, the sites with at least 15% of the kinetic energy are: S5 (36%) and Ge3 (15%) in the A′ line at 222 cm⁻¹; Ge3 (32%) and Ge4 (30%) in the A′ line at 56 cm⁻¹; Ge3 (38%) and Ge4 (16%) in the A′ line at 126 cm⁻¹. An element's sites are numbered in the structure's order.", "With a least direct gap of only 1.85 eV in r²SCAN+rVV10, the Raman strengths are rough, and in our test a gap of 1.2 eV gave ZnO the wrong strongest line. They grow fast as a gap narrows, so any error in the gap shows in them, and a laser of 2.33 eV that is near the real gap, or above it, gives other strengths, by resonance."]}, "run_times": {"this_property": ["r²SCAN+rVV10 finite-difference Γ-point phonons with their ground state (22 atoms, 30 k-points): 17 s on one H100 GPU.", "r²SCAN DFPT permittivity and Born charges with their ground state (22 atoms, 30 k-points, further k-points of its own for the field's response): 28 s on 16 vCPUs (AMD EPYC).", "r²SCAN DFPT Raman tensors and χ⁽²⁾ with their ground state (22 atoms, 32 k-points, further k-points of its own for the field's response): 5.9 min on 16 vCPUs (AMD EPYC).", "Together these used 1.7 vCPU-hours and 17 s of an H100."]}}